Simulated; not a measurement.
{"formula": "NbVO4", "space_group": "P2_1/c", "property": "band gap", "method": {"name": "HSE06, without phonons or spin–orbit coupling", "program": "dft", "known_error": "In our tests on seven magnetic oxides of Ti or V, HSE06's gap was 0.9 to 2.2 eV wider than the measured one."}, "notes": ["Whether the gap is direct is judged in the zone of the magnetic cell, which is twice as large as the crystal's primitive cell and folds its bands.", "Excitations within a partly filled d shell can absorb light far below this gap.", "The remaining notes are on the crystal's structure and ground state.", "r²SCAN+U can choose the wrong magnetic order, or give one to a crystal that really has none.", "With a U, an order of the d orbitals can distort a crystal far more than it really does."], "caution": "The crystal's structure or ground state is in some doubt; see the notes after the results.", "structure": {"cell": {"a": 4.9, "b": 4.533, "c": 11.703, "beta": 90.09}, "sites": [["Nb", "4e", 0.2459, 0.0044, 0.3275], ["V", "4e", 0.2524, 0.0005, 0.0654], ["O", "4e", 0.0723, 0.7428, 0.691], ["O", "4e", 0.0869, 0.735, 0.4375], ["O", "4e", 0.4183, 0.2476, 0.4377], ["O", "4e", 0.4249, 0.2166, 0.192]], "relaxed_in": "r²SCAN+U (U = 1 eV on V)", "starting_structure": "a calculated one from the Materials Project"}, "values": {"band_gap_eV": 2.5, "gap_type": "indirect, but nearly direct", "least_direct_gap_eV": 2.51, "sizes_of_the_largest_moments_within_atomic_spheres_μB": {"V": 1.48}}, "ground_state": {"method": "r²SCAN+U", "program": "dft", "energy_above_hull_meV_per_atom": 19, "band_gap_eV": 1.26, "magnetic_order": "antiferromagnetic"}, "notes_on_the_results": {"notes": ["The remaining notes are on the crystal's structure and ground state.", "The crystal's relaxation began in space group Pbcn with 24 atoms in the primitive cell, and didn't keep that symmetry.", "The crystal lies 19 meV per atom above another structure of this formula, one from OQMD in space group C2/m.", "Against the structure on which the magnetic orders were first compared, the lowest one's relaxation shifts atoms by up to 0.06 Å."]}, "run_times": {"this_property": ["HSE06 single point with band energies (48 atoms, 16 k-points, bands at 3 k-points, spin-polarised): 1.8 min on 32 vCPUs (AMD EPYC)."]}}